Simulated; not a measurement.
{"series": "on amorphous SiO₂ with 4.1 OH per nm²: SiH₂I₂ loses one I after another, the first as it arrives from the gas", "what_changes": "the number of ligands already lost", "about": "These values are gathered from the members' own records, and the series may have further members that aren't given here. A pair of members is compared in the methods that have both. The methods disagree on it if two put it in opposite orders, each by more than any stated margin, and it's otherwise too close to tell if one is within that margin. Signs are counted likewise. A percentage is null where the mean size is within the margin. Agreement between methods doesn't show that they're right.", "quantities": [{"quantity": "the barrier from the lowest earlier minimum on the surface to the saddle, in eV", "methods_and_checks": ["Plane-wave PAW DFT on slabs in the DFT code, with no zero-point terms. A learned potential proposed the structures, r²SCAN+rVV10 converged them, and any other method is a single point on those. This sort of step missed our check against measurements. Against 4 measured apparent activation energies, of silanes with silica's OH and of water with Al–CH₃, with zero-point terms added, r²SCAN+rVV10 was off by 0.27 eV on average (31% of their mean size), and too low in 2. On the same structures the error was 0.26 eV (30%) in HSE06-D3(BJ), 0.28 eV (33%) in rev-vdW-DF2, 0.48 eV (56%) in RPBE. Of 5 differences over 0.3 eV between those cases, r²SCAN+rVV10 had the right sign in 3, and was off by 0.45 eV (55%) on average. One reference was measured in supercritical CO₂, and one is our slope through two measured rates. No barrier of a metal precursor, or on a nitride, was checked. As a rough test of energies, one molecule's ligand exchanges in r²SCAN+rVV10 released this share of a whole cycle's measured heat, which includes the film's condensation: 72% for Al₂O₃. RPBE has no dispersion term, so can put a state that dispersion binds, as it does a large adsorbed molecule, far too high. The methods' agreement is therefore also counted without it. A value “on a cluster” is a hybrid's on the slab, corrected to the named method on a cluster that is cut from it, and so isn't independent of that hybrid's."], "members": [{"member": "0", "note": "It lies at whichever site of one amorphous patch its own search chose, so a difference from another member can be that of their sites.", "r²SCAN+rVV10": 0.87, "CCSD(T) on a cluster": 1.05, "HSE06-D3(BJ)": 1.05, "rev-vdW-DF2": 0.93, "RPBE": 0.78, "ωB97M-V": 0.98}, {"member": "1", "note": "Its first exchange was kept to paired silanols, and so may be at another site than that exchange's own record has. It lies at whichever site of one amorphous patch its own search chose, so a difference from another member can be that of their sites.", "r²SCAN+rVV10": 0.71, "CCSD(T) on a cluster": 0.88, "HSE06-D3(BJ)": 0.73, "rev-vdW-DF2": 0.69, "RPBE": 0.88, "ωB97M-V": 0.82}], "agreement": {"margin": 0.03, "all methods but CCSD(T) on a cluster and RPBE": {"on_each_member's_sign": {"agree": 2, "disagree": 0}, "on_each_pair's_order": {"agree": 1, "disagree": 0}}, "all methods": {"on_each_member's_sign": {"agree": 2, "disagree": 0}, "on_each_pair's_order": {"agree": 0, "disagree": 1}}, "HSE06-D3(BJ) against r²SCAN+rVV10": {"on_each_member's_sign": {"agree": 2, "disagree": 0}, "on_each_pair's_order": {"agree": 1, "disagree": 0}, "mean_difference": 0.1, "mean_absolute_difference_as_percent_of_the_mean_size": 12.7, "mean_absolute_difference_in_changes_between_members_as_percent_of_their_mean_size": 100.0}, "rev-vdW-DF2 against r²SCAN+rVV10": {"on_each_member's_sign": {"agree": 2, "disagree": 0}, "on_each_pair's_order": {"agree": 1, "disagree": 0}, "mean_difference": 0.02, "mean_absolute_difference_as_percent_of_the_mean_size": 5.1, "mean_absolute_difference_in_changes_between_members_as_percent_of_their_mean_size": 50.0}, "ωB97M-V against r²SCAN+rVV10": {"on_each_member's_sign": {"agree": 2, "disagree": 0}, "on_each_pair's_order": {"agree": 1, "disagree": 0}, "mean_difference": 0.11, "mean_absolute_difference_as_percent_of_the_mean_size": 13.9, "mean_absolute_difference_in_changes_between_members_as_percent_of_their_mean_size": 0.0}, "CCSD(T) on a cluster against r²SCAN+rVV10": {"on_each_member's_sign": {"agree": 2, "disagree": 0}, "on_each_pair's_order": {"agree": 1, "disagree": 0}, "mean_difference": 0.175, "mean_absolute_difference_as_percent_of_the_mean_size": 22.2, "mean_absolute_difference_in_changes_between_members_as_percent_of_their_mean_size": 6.3}, "RPBE against r²SCAN+rVV10": {"on_each_member's_sign": {"agree": 2, "disagree": 0}, "on_each_pair's_order": {"agree": 0, "disagree": 1}, "mean_difference": 0.04, "mean_absolute_difference_as_percent_of_the_mean_size": 16.5, "mean_absolute_difference_in_changes_between_members_as_percent_of_their_mean_size": 162.5}}}, {"quantity": "the largest rise on the whole way from the reactants to the products, any desorption included, in eV", "methods_and_checks": ["Plane-wave PAW DFT on slabs in the DFT code, with no zero-point terms. A learned potential proposed the structures, r²SCAN+rVV10 converged them, and any other method is a single point on those. This sort of step missed our check against measurements. Against 4 measured apparent activation energies, of silanes with silica's OH and of water with Al–CH₃, with zero-point terms added, r²SCAN+rVV10 was off by 0.27 eV on average (31% of their mean size), and too low in 2. On the same structures the error was 0.26 eV (30%) in HSE06-D3(BJ), 0.28 eV (33%) in rev-vdW-DF2, 0.48 eV (56%) in RPBE. Of 5 differences over 0.3 eV between those cases, r²SCAN+rVV10 had the right sign in 3, and was off by 0.45 eV (55%) on average. One reference was measured in supercritical CO₂, and one is our slope through two measured rates. No barrier of a metal precursor, or on a nitride, was checked. As a rough test of energies, one molecule's ligand exchanges in r²SCAN+rVV10 released this share of a whole cycle's measured heat, which includes the film's condensation: 72% for Al₂O₃. RPBE has no dispersion term, so can put a state that dispersion binds, as it does a large adsorbed molecule, far too high. The methods' agreement is therefore also counted without it. A value “on a cluster” is a hybrid's on the slab, corrected to the named method on a cluster that is cut from it, and so isn't independent of that hybrid's."], "members": [{"member": "0", "note": "It lies at whichever site of one amorphous patch its own search chose, so a difference from another member can be that of their sites.", "r²SCAN+rVV10": 0.87, "CCSD(T) on a cluster": 1.05, "HSE06-D3(BJ)": 1.05, "rev-vdW-DF2": 0.93, "RPBE": 0.98, "ωB97M-V": 0.98}, {"member": "1", "note": "Its first exchange was kept to paired silanols, and so may be at another site than that exchange's own record has. It lies at whichever site of one amorphous patch its own search chose, so a difference from another member can be that of their sites.", "r²SCAN+rVV10": 0.71, "CCSD(T) on a cluster": 0.88, "HSE06-D3(BJ)": 0.73, "rev-vdW-DF2": 0.69, "RPBE": 0.88, "ωB97M-V": 0.82}], "agreement": {"margin": 0.03, "all methods but CCSD(T) on a cluster and RPBE": {"on_each_member's_sign": {"agree": 2, "disagree": 0}, "on_each_pair's_order": {"agree": 1, "disagree": 0}}, "all methods": {"on_each_member's_sign": {"agree": 2, "disagree": 0}, "on_each_pair's_order": {"agree": 1, "disagree": 0}}, "HSE06-D3(BJ) against r²SCAN+rVV10": {"on_each_member's_sign": {"agree": 2, "disagree": 0}, "on_each_pair's_order": {"agree": 1, "disagree": 0}, "mean_difference": 0.1, "mean_absolute_difference_as_percent_of_the_mean_size": 12.7, "mean_absolute_difference_in_changes_between_members_as_percent_of_their_mean_size": 100.0}, "rev-vdW-DF2 against r²SCAN+rVV10": {"on_each_member's_sign": {"agree": 2, "disagree": 0}, "on_each_pair's_order": {"agree": 1, "disagree": 0}, "mean_difference": 0.02, "mean_absolute_difference_as_percent_of_the_mean_size": 5.1, "mean_absolute_difference_in_changes_between_members_as_percent_of_their_mean_size": 50.0}, "ωB97M-V against r²SCAN+rVV10": {"on_each_member's_sign": {"agree": 2, "disagree": 0}, "on_each_pair's_order": {"agree": 1, "disagree": 0}, "mean_difference": 0.11, "mean_absolute_difference_as_percent_of_the_mean_size": 13.9, "mean_absolute_difference_in_changes_between_members_as_percent_of_their_mean_size": 0.0}, "CCSD(T) on a cluster against r²SCAN+rVV10": {"on_each_member's_sign": {"agree": 2, "disagree": 0}, "on_each_pair's_order": {"agree": 1, "disagree": 0}, "mean_difference": 0.175, "mean_absolute_difference_as_percent_of_the_mean_size": 22.2, "mean_absolute_difference_in_changes_between_members_as_percent_of_their_mean_size": 6.3}, "RPBE against r²SCAN+rVV10": {"on_each_member's_sign": {"agree": 2, "disagree": 0}, "on_each_pair's_order": {"agree": 1, "disagree": 0}, "mean_difference": 0.14, "mean_absolute_difference_as_percent_of_the_mean_size": 17.7, "mean_absolute_difference_in_changes_between_members_as_percent_of_their_mean_size": 37.5}}}, {"quantity": "the reaction energy, in eV", "methods_and_checks": ["Plane-wave PAW DFT on slabs in the DFT code, with no zero-point terms. A learned potential proposed the structures, r²SCAN+rVV10 converged them, and any other method is a single point on those. This sort of step missed our check against measurements. Against 4 measured apparent activation energies, of silanes with silica's OH and of water with Al–CH₃, with zero-point terms added, r²SCAN+rVV10 was off by 0.27 eV on average (31% of their mean size), and too low in 2. On the same structures the error was 0.26 eV (30%) in HSE06-D3(BJ), 0.28 eV (33%) in rev-vdW-DF2, 0.48 eV (56%) in RPBE. Of 5 differences over 0.3 eV between those cases, r²SCAN+rVV10 had the right sign in 3, and was off by 0.45 eV (55%) on average. One reference was measured in supercritical CO₂, and one is our slope through two measured rates. No barrier of a metal precursor, or on a nitride, was checked. As a rough test of energies, one molecule's ligand exchanges in r²SCAN+rVV10 released this share of a whole cycle's measured heat, which includes the film's condensation: 72% for Al₂O₃. RPBE has no dispersion term, so can put a state that dispersion binds, as it does a large adsorbed molecule, far too high. The methods' agreement is therefore also counted without it. A value “on a cluster” is a hybrid's on the slab, corrected to the named method on a cluster that is cut from it, and so isn't independent of that hybrid's."], "members": [{"member": "0", "note": "It lies at whichever site of one amorphous patch its own search chose, so a difference from another member can be that of their sites.", "r²SCAN+rVV10": -0.6, "HSE06-D3(BJ)": -0.69, "rev-vdW-DF2": -0.58, "RPBE": -0.03, "ωB97M-V": -0.68}, {"member": "1", "note": "Its first exchange was kept to paired silanols, and so may be at another site than that exchange's own record has. It lies at whichever site of one amorphous patch its own search chose, so a difference from another member can be that of their sites.", "r²SCAN+rVV10": 0.21, "CCSD(T) on a cluster": 0.08, "HSE06-D3(BJ)": 0.31, "rev-vdW-DF2": 0.16, "RPBE": 0.0, "ωB97M-V": 0.16}], "agreement": {"margin": 0.03, "all methods but RPBE and CCSD(T) on a cluster": {"on_each_member's_sign": {"agree": 2, "disagree": 0}, "on_each_pair's_order": {"agree": 1, "disagree": 0}}, "all methods": {"on_each_member's_sign": {"agree": 0, "disagree": 0, "too_close_to_tell": 2}, "on_each_pair's_order": {"agree": 0, "disagree": 0, "too_close_to_tell": 1}}, "HSE06-D3(BJ) against r²SCAN+rVV10": {"on_each_member's_sign": {"agree": 2, "disagree": 0}, "on_each_pair's_order": {"agree": 1, "disagree": 0}, "mean_difference": 0.005, "mean_absolute_difference_as_percent_of_the_mean_size": 23.5, "mean_absolute_difference_in_changes_between_members_as_percent_of_their_mean_size": 23.5}, "rev-vdW-DF2 against r²SCAN+rVV10": {"on_each_member's_sign": {"agree": 2, "disagree": 0}, "on_each_pair's_order": {"agree": 1, "disagree": 0}, "mean_difference": -0.015, "mean_absolute_difference_as_percent_of_the_mean_size": 8.6, "mean_absolute_difference_in_changes_between_members_as_percent_of_their_mean_size": 8.6}, "ωB97M-V against r²SCAN+rVV10": {"on_each_member's_sign": {"agree": 2, "disagree": 0}, "on_each_pair's_order": {"agree": 1, "disagree": 0}, "mean_difference": -0.065, "mean_absolute_difference_as_percent_of_the_mean_size": 16.0, "mean_absolute_difference_in_changes_between_members_as_percent_of_their_mean_size": 3.7}, "RPBE against r²SCAN+rVV10": {"on_each_member's_sign": {"agree": 0, "disagree": 0, "too_close_to_tell": 2}, "on_each_pair's_order": {"agree": 0, "disagree": 0, "too_close_to_tell": 1}, "mean_difference": 0.18, "mean_absolute_difference_as_percent_of_the_mean_size": 96.3, "mean_absolute_difference_in_changes_between_members_as_percent_of_their_mean_size": 96.3}}}]}